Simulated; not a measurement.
{"formula": "C3H6Cl4N3O2P3", "space_group": "Cmc2_1", "property": "Bader charges", "method": {"name": "r²SCAN+rVV10, with Bader's analysis of the density", "program": "our DFT code", "known_error": "In our tests on over 100 crystals, our DFT code's and VASP's mean charges of an element differed by 0.01 e in the median, and by about 0.3 e at most, in perchlorates, where our DFT code's match a calculation with all the electrons."}, "notes": ["Sites are numbered by element in the order of the structure's list, and are given only where an element's atoms differ by 0.05 e or more.", "A Bader charge is not an oxidation state: in a salt it's usually smaller, and in an alloy it also counts how the atoms share the space.", "Our own script averages the atoms' charges, and gives any maximum of the density on a bond between two like atoms of a non-metal or metalloid to those atoms.", "The remaining notes are on the crystal's structure and ground state.", "In a crystal of molecules, the gap in r²SCAN+rVV10 was typically 35 to 45% narrower than by G₀W₀ in our tests."], "structure": {"cell": {"a": 10.183, "b": 13.25, "c": 8.846}, "sites": [["C", "4a", 0, 0.0943, 0], ["C", "8b", 0.1216, 0.0352, 0.0413], ["H", "4a", 0, 0.1115, 0.8793], ["H", "4a", 0, 0.1651, 0.063], ["H", "8b", 0.1257, 0.0187, 0.1624], ["H", "8b", 0.2121, 0.0726, 0.0078], ["P", "4a", 0, 0.1326, 0.4737], ["P", "4a", 0, 0.3031, 0.6578], ["P", "4a", 0, 0.3243, 0.3476], ["O", "8b", 0.1227, 0.0608, 0.4587], ["N", "4a", 0, 0.1854, 0.6361], ["N", "4a", 0, 0.2059, 0.332], ["N", "4a", 0, 0.3731, 0.5113], ["Cl", "8b", 0.1516, 0.3437, 0.79], ["Cl", "8b", 0.1519, 0.3799, 0.2281]], "relaxed_in": "r²SCAN+rVV10", "starting_structure": "a measured one from the Crystallography Open Database"}, "values": {"mean_charges_e": {"C": 0.27, "H": 0.06, "P": 3.48, "O": -1.37, "N": -2.14, "Cl": -0.62}, "charges_of_unlike_sites_e": {"C1": 0.0, "C2": 0.41, "P1": 3.76, "P2": 3.34, "P3": 3.34}, "mean_basin_volumes_Å3": {"C": 8.2, "H": 6.4, "P": 4.2, "O": 14.3, "N": 19.2, "Cl": 31.8}}, "ground_state": {"method": "r²SCAN+rVV10", "program": "our DFT code", "energy_above_hull_meV_per_atom": 179, "magnetic_order": "none"}, "notes_on_the_results": {"notes": ["The basins leave out 3% of the cell, where the density is under 0.001 electrons per bohr³.", "The remaining notes are on the crystal's structure and ground state.", "Its volume ends 6% smaller than in the measured structure from which it began. The calculation leaves out thermal and zero-point expansion."]}, "run_times": {"this_property": ["Our DFT code, r²SCAN+rVV10 single point with Bader charges (42 atoms, 72 k-points): 34 s on 16 vCPUs (AMD EPYC)."]}}